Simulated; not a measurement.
{"formula": "Al2SbAs", "space_group": "I-42d", "property": "surface energy and band edges", "of": {"face": "(1 0 1)", "terminations": ["Al, with As at 0.52 Å beneath it as cut", "Sb, with Al at 0.66 Å beneath it as cut"]}, "method": {"name": "r²SCAN+rVV10 on a slab", "program": "dft"}, "notes": ["The cut breaks 7.7 Al–Sb (2.65 Å) and 2.6 Al–As (2.47 Å) bonds per nm², for the two new faces together.", "The slab's two sides differ, so its energy and stress are their means, and any pair of numbers is in the order of the terminations.", "The slab is bare and stoichiometric. A learned potential (PET-OMat) chose its cut.", "The values leave out spin–orbit coupling.", "The remaining notes are on the crystal's structure and ground state.", "The gap in r²SCAN+rVV10 is typically 20 to 30% too narrow, by our tests.", "With spin–orbit coupling a gap in r²SCAN+rVV10 is usually too narrow, so it needn't be nearer the real one than the gap without."], "caution": "Some of these results are doubtful; see the notes after them.", "values": {"mean_surface_energy_J_per_m2": null, "ionisation_energy_eV": null, "electron_affinity_eV": null}, "structure": {"cell": {"a": 5.914, "c": 11.784}, "sites": [["Al", "8d", 0.2763, 0.25, 0.125], ["Sb", "4a", 0, 0, 0], ["As", "4b", 0, 0, 0.5]], "relaxed_in": "r²SCAN+rVV10", "starting_structure": "a calculated one from the Alexandria database", "slab": {"atoms": 32, "thickness_A": 21.1, "surface_cell": {"a": 5.91, "b": 7.23, "gamma": 114.2}}}, "ground_state": {"method": "r²SCAN+rVV10", "program": "dft", "energy_above_hull_meV_per_atom": 18, "magnetic_order": "none"}, "notes_on_the_results": {"notes": ["As cut, the slab has an electric field inside, from a polar cut or from charge that passes between its sides, and it wasn't relaxed. Another termination of this face needn't have one. Such a field tilts a slab's levels, and makes its energy depend on its thickness. So its figures are unreliable, and none is given as a value."], "on_the_method": {"known_error": "None applies, since it gives no value."}}, "run_times": {"this_property": ["The learned potential PET-OMat, first guess at the structure, which DFT may not use (8 atoms): 15 s on 4 vCPUs (Intel Xeon).", "The learned potential PET-OMat, screening and relaxations of candidate slabs, 4 runs (at most 128 atoms): from 44 s (1 face) to 3.5 min (13 faces) on 16 vCPUs (Intel Xeon), summing to 6.1 min.", "r²SCAN+rVV10 relaxation in a fixed cell, 10 runs (cell with vacuum): from 15 s (24 atoms, 9 k-points, 4 steps) to 95 s (64 atoms, 8 k-points, 8 steps) on 16 vCPUs (AMD EPYC), summing to 8.9 min.", "r²SCAN+rVV10 single point, 8 runs: from 9 s (8 atoms, 54 k-points) to 37 s (24 atoms, 9 k-points, cell with vacuum) on 4 vCPUs (AMD EPYC), summing to 2.7 min.", "r²SCAN+rVV10 single point, 20 runs: from 13 s (24 atoms, 16 k-points, cell with vacuum) to 4.5 min (64 atoms, 50 k-points, cell with vacuum) on 16 vCPUs (AMD EPYC), summing to 20 min.", "r²SCAN+rVV10 single point with band energies, 5 runs (cell with vacuum): from 38 s (40 atoms, 9 k-points, bands at 20 k-points) to 2.4 min (64 atoms, 15 k-points, bands at 22 k-points) on 16 vCPUs (AMD EPYC), summing to 8.1 min.", "r²SCAN+rVV10 single point with band energies, 2 runs (8 atoms, bands at 1 k-point): 6 s (32 k-points) and 7 s (75 k-points) on 4 vCPUs (AMD EPYC).", "HSE06 single point with band energies (8 atoms, 75 k-points, bands at 2 k-points): 28 s on 16 vCPUs (AMD EPYC).", "HSE06 single point, 5 runs (cell with vacuum): from 2.3 min (24 atoms, 4 k-points) to 88 min (48 atoms, 6 k-points) on 16 vCPUs (AMD EPYC), summing to 2.7 h.", "Together these used 56 vCPU-hours.", "These runs were for 6 cuts of its faces together."]}}